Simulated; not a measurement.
{"formula": "W5B21", "space_group": "P6_3/m", "property": "the elastic constants, and the bulk, shear and Young's moduli", "method": {"name": "small strains, starting from the crystal as relaxed in optB88-vdW", "program": "VASP 6.6.1", "run_in": "optB88-vdW", "as_run": ["VASP strained the relaxed crystal, in optB88-vdW."], "by_quantity": ["elastic constant C₁₁, elastic constant C₁₂, elastic constant C₁₃, elastic constant C₃₃, elastic constant C₄₄, elastic constant C₆₆: optB88-vdW; in the model cell's axes, which needn't be the real crystal's"], "in_general": "The cell is strained slightly along each independent direction, its atoms are relaxed, and the elastic constants are read from the stresses, in the ground state's own method and magnetic order. The moduli are Hill's means for a dense polycrystal at 0 K. They say how a perfect crystal gives at first, and nothing of when it yields or breaks. Our DFT code, VASP or ABINIT gives the forces and stresses, and our own scripts fit the constants to them. Outside our DFT code they also relax the atoms, and they correct VASP's stress for its cutoff.", "caveats": ["The compound usually called WB₄ is really about WB₄.₂, with triangles of B in place of a third of the W on one site, at random. This is an ordered model of it. Stoichiometric WB₄, made under high pressure, is calculated apart."]}, "notes": ["VASP strained the relaxed crystal, in optB88-vdW."], "values": {"bulk_modulus_in_GPa": 278, "shear_modulus_in_GPa": 235, "Young's_modulus_in_GPa": 551}, "structure": {"cell": {"a": 8.992, "c": 6.4}, "sites": [["W", "2a", 0, 0, 0.25], ["W", "2c", "1/3", "2/3", 0.25], ["W", "6h", -0.0005, 0.3359, 0.25], ["B", "6h", 0.5479, 0.3372, 0.25], ["B", "12i", 0.1109, 0.2226, 0.0017], ["B", "12i", 0.1108, 0.5538, -0.0057], ["B", "12i", 0.2197, 0.4436, -0.0045]], "relaxed_in": "optB88-vdW", "starting_structure": "a guess, made by ordering the partly filled sites of the structure that Lech et al. measured in 2015"}, "notes_on_the_results": {"notes": ["Elastic constants in GPa (atoms relaxed under strains of about 2%, x along a and y in the plane of a and b): C₁₁ = 599, C₁₂ = 108, C₁₃ = 145, C₃₃ = 515, C₄₄ = 249.", "A polycrystal, by Hill's mean: bulk modulus 278 GPa, shear modulus 235 GPa, Young's modulus 551 GPa, Poisson's ratio 0.17."]}, "run_times": {"this_calculation": ["The learned potential PET-OMat, finite-difference Hessian to precondition DFT's relaxation, 4 runs (52 atoms): 14 to 32 s each on 4 vCPUs (AMD EPYC), summing to 93 s.", "VASP, optB88-vdW relaxation in a fixed cell for the elastic constants, 4 runs (52 atoms, 441 k-points): from 23 min (4 steps) to 3.3 h (7 steps) on 32 vCPUs, summing to 7.1 h.", "Together these used 228 vCPU-hours."]}}